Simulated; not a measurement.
{"formula": "Ba4MnAs4", "space_group": "P4_2/nmc", "property": "relaxed structure and formation energy", "method": {"name": "r²SCAN+rVV10", "program": "dft"}, "notes": ["A learned potential took the relaxation's first steps, and DFT finished it. No distortion of lower symmetry was looked for, except any that an order of spins or orbitals brings, so the crystal may be unstable against one.", "The hull is built from a list of measured and predicted phases of these elements, in the same method. Most of those were relaxed by a learned potential and then loosely by DFT, which in a few left the potential's cell as it was.", "In our tests the cohesive energies of 22 transition metals missed by 0.4 eV per atom on average, and a compound carries its elements' errors in proportion.", "The states at the Fermi level are averaged over about 0.1 eV.", "Our list of phases has no other structure of this formula, so none was compared.", "r²SCAN+rVV10 can give a metal moments that are too large, or that the real one lacks, and can choose the wrong order."], "structure": {"origin_choice": 2, "cell": {"a": 9.387, "c": 6.811}, "sites": [["Ba", "8g", 0.25, 0.0207, 0.5709], ["Mn", "2a", 0.75, 0.25, 0.75], ["As", "8g", 0.25, 0.529, 0.0598]], "relaxed_in": "r²SCAN+rVV10", "before_relaxation": {"source": "a calculated one from the Alexandria database", "space_group": "P4_2/nmc", "origin_choice": 2, "cell": {"a": 9.463, "c": 6.885}, "sites": [["Ba", "8g", 0.25, 0.021, 0.5709], ["Mn", "2a", 0.75, 0.25, 0.75], ["As", "8g", 0.25, 0.5329, 0.0611]]}}, "values": {"formation_energy_eV_per_atom": -1.148, "energy_above_hull_meV_per_atom": 106, "cohesive_energy_eV_per_atom": 3.88, "band_gap_eV": 0.0, "states_at_fermi_level_per_eV_per_atom": 0.36, "unenhanced_sommerfeld_coefficient_mJ_per_K2_per_mol_of_atoms": 0.85, "density_g_per_cm3": 5.0, "volume_Å3_per_atom": 33.35, "magnetic_order": "ferromagnetic", "kind_of_order_is_decided_in_this_method": true, "net_moment_μB_per_formula_unit": 3.0, "dimensions_of_bonding": 3, "is_polar": false, "nearest_neighbours_Å": {"Mn–As": 2.45, "Ba–Mn": 3.35}, "neighbours": {"Ba": "1 Mn at 3.35 Å and 6 As at 3.36 to 3.51 Å [BaAs₆ octahedron, angles 69 to 101°]", "Mn": "4 As at 2.45 Å and 4 Ba at 3.35 Å [MnAs₄ tetrahedron, angles 106 to 116°]", "As": "1 Mn at 2.45 Å and 6 Ba at 3.36 to 3.51 Å"}, "lowest_mixture_of_other_formulas": [{"formula": "Ba5As4", "space_group": "Cmce", "share_of_atoms": 0.625, "formation_energy_eV_per_atom": -1.375, "structure_is_by_analogy": true}, {"formula": "BaMn2As2", "space_group": "I4/mmm", "share_of_atoms": 0.278, "formation_energy_eV_per_atom": -0.998, "structure_is_from": "the Materials Project"}, {"formula": "Ba3As4", "space_group": "Fdd2", "share_of_atoms": 0.097, "formation_energy_eV_per_atom": -1.213, "structure_is_by_analogy": true}], "energy_above_that_mixture_meV_per_atom": 106}, "notes_on_the_results": {"notes": ["Through its 6 As, Ba shares a face with 1 Mn, edges with 12 Ba, and corners with 6 Ba (Ba–As–Ba 162 to 164°) and 3 Mn. Through its 4 As, Mn shares faces with 4 Ba, and corners with 12 Ba.", "The formation energy is relative to bcc Ba, antiferromagnetic δ-Mn (lower in r²SCAN+rVV10 than its usual form) and grey As."], "on_the_method": {"known_error": "On compounds with a large volume per atom in our tests, it missed measured formation enthalpies by 0.06 eV per atom and volumes by 1.7% on average. Its competing phases and elements may have used any of our builds. Put on one zero, their energies agreed within 0.13 meV per atom in nine of ten, but about one magnetic run in fifty ended in another state."}}, "run_times": {"relaxation_and_ground_state": ["The learned potential PET-OMat, first guess at the structure, which DFT may not use (18 atoms): 8 s on 4 vCPUs (AMD EPYC).", "r²SCAN+rVV10 single point (18 atoms, 16 k-points, spin-polarised): 51 s on 4 vCPUs (Intel Xeon).", "r²SCAN+rVV10 single point, 11 runs (spin-polarised): from 11 s (18 atoms, 96 k-points, light settings) to 6.8 min (72 atoms, 64 k-points) on 16 vCPUs, summing to 15 min.", "r²SCAN+rVV10 relaxation, 3 runs (spin-polarised, 4 steps): from 42 s (18 atoms, 72 k-points) to 4.6 min (72 atoms, 18 k-points) on 16 vCPUs (Intel Xeon), summing to 7.2 min.", "r²SCAN+rVV10 single point with band energies, 3 runs (18 atoms, 256 k-points, spin-polarised): from 38 s (bands at 6 k-points) to 90 s (bands at 66 k-points) on 16 vCPUs (Intel Xeon), summing to 3.2 min.", "Together these used 6.9 vCPU-hours."]}}